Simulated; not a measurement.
{"film": "amorphous In–Ga–Zn oxide (In:Ga:Zn = 2:1:3)", "defect": "one H in an oxygen vacancy", "method": "Plane-wave PAW DFT in VASP 6.6.1, with the potentials In_d, Ga_d_GW, Zn, O and H, at 450 eV, in a periodic amorphous cell of about 72 metal atoms, made self-consistent at the one k-point (¼, ¼, ¼). Each run begins with a rough one in PBEsol, which in a charged cell gives a BRMIX warning, as it starts from neutral atoms. Every run is a single point at a structure that r²SCAN relaxed in our DFT code, in a cell that a learned potential had quenched. A defect's structure is a minimum from a search about one site. It needn't be the lowest there, nor its charge the stable one. The cell has one defect for about 100 O, and a uniform background cancels any charge. Its O are matched to the perfect film's by the least movement, which also names any vacant site, and a distance from the defect is from the nearest of that site and its H. r²SCAN and LAK are meta-GGAs, and HSE06 is a screened hybrid. A shift is a core electron's binding energy, as XPS sees it, less its element's mean in the perfect cell. An initial-state shift has no hole, and is that of the depth of r²SCAN's 1s level, for the metals too. A shift with the hole comes from the cost in total energy of taking an electron from one atom's O 1s, In 3d, Ga 2p or Zn 2p shell and out of the cell, while the valence electrons relax, without spin, and the atoms and the other core electrons are held. That cost less the 1s level's depth is set against its mean over eight O, or two atoms of that metal, drawn at random from the perfect cell, and the difference is added to the initial-state shift. A defect's cell is aligned with the perfect one on the levels of the half of the atoms that lie furthest from the defect. The atoms described are any hydroxyl's O, the nearest metal to any H on metal and, where electrons are trapped, the nearby metal or pair of metals whose spheres gain most s electrons in r²SCAN. Beside an H, those must also match the metals that hold the electrons in our DFT code. If that leaves no O or no metal, the most changed one is added, which is that within 4 Å whose 1s level the defect moves most, up or down. In, Ga and Zn count as bonded to O within 2.65, 2.35 and 2.5 Å, and to H within 2.45, 2.2 and 2.25, and H to O within 1.3.", "film's_making": "The film is modelled by 7 cubic, periodic and stoichiometric cells of 162 atoms, with no surface and no hydrogen of their own. A learned potential cooled each from a melt, at 10 K/ps from 1,900 to 700 K, at no pressure. 3 more of this film's cells were dropped for beginning to crystallise. r²SCAN relaxed the cells to zero pressure, though a cube keeps a shear stress of about 1 GPa, and aged them: it put a vacancy (neutral, and +2) or a proton at each O, or a hydride beside each metal atom, relaxed, undid that and relaxed again, and kept any form that was over 0.04 eV lower with no O–O or metal–metal bond. A wider search can still find lower ones. A sputtered or ALD film isn't made so, and its structure may differ.", "known_errors": "An initial-state shift can have the wrong sign beside a defect: in our first 450 or so defects, r²SCAN's hole added 0.4 to 1.0 eV at a hydroxyl, and took 0.3 to 1.0 eV from a metal with trapped electrons, 0.2 ± 0.1 from a hydride's metal and 0.1 ± 0.2 from an O beside a vacancy. Beside a charged defect that was alone, with no free carriers, the shifts would be roughly 0.2 eV higher for each positive charge and lower for each negative one, which can be 100% of them, and that isn't added. The few drawn atoms leave the zero of the shifts with a hole unsure by about 0.04 eV, or 8% of a shift of 0.5 eV. In five defects' cells, a cutoff of 600 eV or four k-points moved r²SCAN's shifts by at most 0.01 eV, or 2% of their mean size. Between gases, such shifts were within about 5% of those of PySCF with all electrons, though each metal had only two or three gases. No larger cell was tried, and no second code has repeated a film.", "lab_check": "Against hydroxyls' measured O 1s shifts in eight crystalline hydroxides and oxyhydroxides, r²SCAN's were 14% (0.16 eV) off on average, mostly too small, which passes our bar of 25%. LAK's and HSE06's were 12% off. In amorphous InGaZnO₄, ZnGa₂O₄ and ZnAl₂O₄, seven separations of O 1s from a metal's line, less the same in that metal's own oxide, were 92% (0.23 eV) off in r²SCAN, which misses that bar, though the sources themselves scatter by 0.1 to 0.3 eV. The shifts of metal–metal bonds in GaSe and InSe had the right sign and were 33% too small, but are too few for a test. No shift at a vacancy or a hydride was checked.", "series": "XPS shifts: single H atoms in oxygen vacancies in amorphous In–Ga–Zn oxide (In:Ga:Zn = 2:1:3)", "cell": {"name": "cell 1, site 143", "atoms_with_no_defect": "In24 Ga12 Zn36 O90", "side_Å": 12.56, "film's_density_g/cm³": 6.06}, "charge": "−1", "hydrogen_is": "H on metal", "metals_about_the_vacant_site_in_the_perfect_film": "InZn2", "atoms_within_4_Å_of_the_defect_or_described_below,_by_their_numbers_in_this_cell,_xyz_in_Å": "the vacant site: -1.18 0.56 0.27; H 161: 0.00 0.00 0.00; Zn 37: -0.49 0.34 -1.49; Zn 50: -0.69 -1.48 0.75; In 17: -3.17 1.42 -0.74; O 72: -2.37 -0.27 -1.70; In 22: -2.53 2.46 1.73; O 159: -0.32 -0.85 2.60; O 85: 1.07 -2.48 1.08; O 99: -1.26 -2.56 -0.80; O 126: -2.68 -1.93 1.39; Zn 70: -0.05 1.00 3.16; Ga 33: 1.74 -1.18 2.35; O 160: -0.28 2.08 -2.37; O 83: 2.48 0.07 -2.03; O 75: -0.41 2.78 2.55; O 103: 1.85 0.67 2.65; O 114: -2.55 1.01 3.25; O 79: 0.06 -0.61 -3.26; In 0: -3.49 -1.89 -0.61; Zn 64: 0.93 3.25 1.23; Zn 59: 1.63 -1.60 -2.76; O 122: -2.82 3.35 -1.32; Zn 46: -1.05 -2.27 -2.67; O 113: -4.81 0.17 -0.06; In 11: -3.42 -0.84 2.96; O 136: 2.72 2.56 0.65; In 15: 3.71 1.25 -0.68", "about_this_form": ["In r²SCAN this form's highest filled level lies over the conduction edge or within 0.3 eV of it, so in a larger cell the band may take its electrons.", "Its H is bonded as at charge +1, and metals nearby trap the two further electrons. Except in Ga-rich films with no In, such forms nearly always lie over their site's form at +1 in HSE06, even with the Fermi level at the conduction edge."], "atoms": [{"line": "O 1s of atom 122", "is": "the most changed O within 4 Å", "neighbours_(and_how_many_O_each_metal_has)": "Zn at 1.96 Å (4 O), In at 2.05 Å (4 O), Zn at 2.13 Å (5 O), In at 2.15 Å (6 O)", "from_the_defect_Å": 3.6, "in_the_perfect_film": "Zn at 2.00 Å (4 O), In at 2.10 Å (6 O), In at 2.13 Å (5 O), In at 2.46 Å (6 O)", "moved_from_there_Å": 0.95, "initial-state_shift_in_r²SCAN_eV": -0.66, "of_which_the_change_from_the_perfect_film_eV": -0.88, "shift_with_the_hole_eV": {"r²SCAN": -0.85, "LAK": -0.94, "HSE06": -0.9}}, {"line": "Zn 2p of atom 37", "is": "the nearest metal to an H on metal", "neighbours": "O at 1.96, 1.99 and 2.08 Å; H at 1.61 Å; nearest metal Zn at 2.89 Å", "from_the_defect_Å": 1.61, "in_the_perfect_film": "O at 1.85, 1.88 and 2.09 Å; nearest metal In at 2.94 Å", "moved_from_there_Å": 1.13, "initial-state_shift_in_r²SCAN_eV": 0.61, "of_which_the_change_from_the_perfect_film_eV": -0.64, "shift_with_the_hole_eV": {"r²SCAN": 0.32, "LAK": 0.31, "HSE06": 0.31}}, {"line": "In 3d of atom 22", "is": "a metal with a share of the trapped electrons", "neighbours": "O at 2.09, 2.16, 2.29 and 2.58 Å; nearest metal In at 2.76 Å", "from_the_defect_Å": 2.74, "in_the_perfect_film": "O at 2.06, 2.13, 2.13, 2.21 and 2.27 Å; nearest metal Zn at 3.11 Å", "moved_from_there_Å": 0.16, "s_electrons_gained_in_r²SCAN": 0.19, "initial-state_shift_in_r²SCAN_eV": 0.25, "of_which_the_change_from_the_perfect_film_eV": 0.16, "shift_with_the_hole_eV": {"r²SCAN": -0.27, "LAK": -0.29, "HSE06": -0.28}}, {"line": "In 3d of atom 17", "is": "a metal with a share of the trapped electrons", "neighbours": "O at 2.05, 2.10, 2.17 and 2.28 Å; nearest metal In at 2.76 Å", "from_the_defect_Å": 2.39, "in_the_perfect_film": "O at 2.10, 2.13, 2.15, 2.17, 2.39 and 2.44 Å; nearest metal Zn at 2.95 Å", "moved_from_there_Å": 0.83, "s_electrons_gained_in_r²SCAN": 0.1, "initial-state_shift_in_r²SCAN_eV": 0.1, "of_which_the_change_from_the_perfect_film_eV": -0.18, "shift_with_the_hole_eV": {"r²SCAN": -0.33, "LAK": -0.41, "HSE06": -0.34}}], "other_atoms_within_4_Å": {"columns": "the atom (and its neighbours), its distance from the defect in Å, its initial-state shift in r²SCAN, and the change in that from the perfect film, in eV", "rows": ["Zn 50 (4 O and 1 H, was 5 O) 1.80 -0.04 0.50", "O 72 (In3Zn) 2.45 -0.12 -0.08", "O 159 (InGaZn2, was In2Zn2) 2.76 -0.54 0.14", "O 85 (GaZn3) 2.91 0.11 0.05", "O 99 (In2Zn2, was InZn3) 2.97 -0.53 0.49", "O 126 (In3Zn) 3.12 0.21 0.32", "Zn 70 (4 O, was 5 O) 3.13 -0.71 0.12", "Ga 33 (5 O, was 4 O) 3.16 -0.29 -0.11", "O 160 (In2Zn2, was In3Zn2) 3.16 -0.06 -0.44", "O 83 (In2Zn2) 3.20 -0.22 -0.81", "O 75 (InZn3) 3.27 0.09 0.10", "O 103 (InGaZn) 3.30 -0.56 -0.33", "O 114 (In3, was In3Zn) 3.31 -0.35 0.23", "O 79 (InZn4, was InZn3) 3.31 0.48 0.31", "In 0 (7 O, was 6 O) 3.48 0.26 0.20", "Zn 64 (4 O) 3.55 0.04 -0.08", "Zn 59 (4 O) 3.58 0.15 -0.14", "Zn 46 (4 O) 3.66 0.11 0.15", "O 113 (In3Ga) 3.67 0.39 -0.09", "In 11 (5 O, was 6 O) 3.77 0.27 0.45", "O 136 (In2GaZn) 3.79 0.25 -0.23", "In 15 (6 O) 3.97 0.33 -0.28"]}, "initial-state_shifts_in_r²SCAN_of_the_cell's_89_O": {"mean_change_from_the_perfect_film_of_the_14_within_4_Å_eV": -0.09, "greatest_eV": {"here": 0.69, "at_the_same_sites_in_the_perfect_film": 0.59}, "number_over_+0.8_eV": {"here": 0, "at_the_same_sites_in_the_perfect_film": 0}}, "rough_addition_to_the_shifts_beside_the_defect_if_it_were_alone,_with_no_background_or_free_carriers,_as_a_point_charge_in_the_film's_calculated_static_permittivity_eV": -0.19, "mean_seconds_for_one_hole_on_16_vCPUs,_with_the_last_two_starting_from_r²SCAN's_orbitals": {"the start in PBEsol": 211, "r²SCAN": 380, "LAK": 531, "HSE06": 2435}, "run_times": ["r²SCAN ground state, with core levels and field gradients, in VASP, 2 runs (162 atoms): 709 to 829 s each on 16 vCPUs (AMD EPYC).", "single points with a core hole in r²SCAN, then LAK, then HSE06, in VASP, 4 runs (162 atoms): 3,307 to 3,852 s each on 16 vCPUs (AMD EPYC, Intel Xeon).", "LAK ground state, with core levels and field gradients, in VASP (162 atoms): 723 s on 16 vCPUs (AMD EPYC).", "HSE06 ground state, with core levels and field gradients, in VASP (162 atoms): 3,172 s on 16 vCPUs (AMD EPYC)."]}